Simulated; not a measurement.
{"formula": "AgIn5S8", "space_group": "F-43m", "property": "point defect", "of": {"defect": "interstitial S"}, "method": {"name": "DD-RSH-CAM supercell at one k-point, with the atoms held where r²SCAN left them after a search in PBEsol, and corrected for its size", "program": "VASP 6.6.1, with our DFT code for the band gap and the permittivities, and pydefect 0.10.1 for the correction"}, "notes": ["Those differ slightly, which adds to the error of any difference between the runs, and can by itself fail a check.", "Charges from +4 to −2 were calculated, in a supercell of 56 atoms whose images lie 10.9 Å apart. There, at one mean-value k-point, away from Γ, VASP relaxed 25 defect structures with PBEsol, and then, with r²SCAN, the best at each charge that the defect held. A relaxation stops, often at its first step in the second functional, once it is predicted to gain under 4 meV more in the first or 8 meV in the second, and that gain is counted. One that runs out of steps may have up to 50 meV left. The size correction (after Kumagai and Oba) uses a static permittivity of 12.8, from our DFT code's perturbation theory with r²SCAN. That functional gives this crystal a direct gap of only 0.51 eV, so the permittivity is a rough one, from a coarse k-mesh that avoids the points of high symmetry.", "Each charge's spin was chosen at a k-point that splits degenerate levels, and in PBEsol unless another came close there, so a higher one may be the true one. Only its likeliest places were calculated, so a lower one may have been missed. Only the nearest neighbours are listed, so longer bonds may be left out.", "The remaining notes are on the crystal's structure and ground state.", "r²SCAN puts Cu's and Ag's filled d levels too high, so such a compound's gap is typically 0.6 to 1.1 eV too narrow, and can close."], "caution": "Some of these results are doubtful; see the notes after them.", "structure": {"cell": {"a": 10.882}, "sites": [["Ag", "4a", 0, 0, 0], ["In", "4c", 0.25, 0.25, 0.25], ["In", "16e", 0.6309, 0.6309, 0.6309], ["S", "16e", 0.3839, 0.3839, 0.3839], ["S", "16e", 0.8676, 0.8676, 0.8676]], "relaxed_in": "r²SCAN", "starting_structure": "a calculated one from the Materials Project"}, "values": {"host_band_gap_eV": 1.28, "stable_charges": null, "transition_levels": [{"charges": "+4/+3", "above_valence_band_eV": 0.2, "below_conduction_band_eV": 1.08}, {"charges": "+3/+1", "above_valence_band_eV": null, "below_conduction_band_eV": null}, {"charges": "+1/0", "above_valence_band_eV": 0.69, "below_conduction_band_eV": 0.59}]}, "ground_state": {"method": "r²SCAN", "program": "our DFT code", "energy_above_hull_meV_per_atom": 0, "magnetic_order": "none"}, "notes_on_the_results": {"notes": ["VASP then ran DD-RSH-CAM on five of the defect's structures and on the perfect cell, with the atoms held. Those are the states that were stable in r²SCAN or might become so, and the hybrid hasn't tested any other charge. The valence-band top is the perfect cell's highest level, moved by r²SCAN's step from its k-point to the true top, and the gap of 1.3 eV is DD-RSH-CAM's by our DFT code. DD-RSH-CAM's share of exact exchange falls from 100% at short range to 14% at long range, which is the inverse of the crystal's electronic permittivity, and is half way between at 0.4 Å.", "The study in r²SCAN has these doubts. The closed shell at a charge of +2 came out unstable beside a stable open one, from whose structure it wasn't started. So a lower form or spin of it may have been missed, and its energy and levels aren't settled. That charge may be the lowest in mid-gap, so the energy there isn't settled. The hybrid ran only on its structures, so a level beside a charge of +2 isn't settled here either.", "As the Fermi level rises through the gap, the defect's charge seems to go from +4 to +3, then +1, then 0. (+4/+3) lies 0.20 eV above the valence-band top and 1.08 eV below the conduction-band bottom. (+3/+1) isn't settled, and came out 0.46 eV above the valence-band top and 0.83 eV below the conduction-band bottom. It takes more than one electron at once (negative U), and there the charge +2 lies 0.35 eV higher. (+1/0) lies 0.69 eV above the valence-band top and 0.59 eV below the conduction-band bottom. No negative state was found to be stable in the gap.", "Counting from the valence-band top, the study from r²SCAN's energies, in HSE06's gap of 0.9 eV, has (+3/+1) at 0.22 eV; (+1/0) at 0.57 eV. That puts (+3/+1) 0.73 eV and (+1/0) 0.38 eV below HSE06's conduction-band bottom. Not all of that study's levels are settled.", "At a charge of 0, it has 1 S at 2.00 Å, and one S atom has moved 1.0 Å away from it. At a charge of +1, with one unpaired electron and 65% of the atoms' spin on two S, it has 1 S at 1.98 Å, and one S atom has moved 0.9 Å away from it. At a charge of +3, with one unpaired electron and 48% of the atoms' spin on two S, it has 2 S at 2.05 Å and 1 Ag at 2.45 Å, and one Ag atom has moved 0.8 Å away from it. At a charge of +4, it has 3 S at 2.07 to 2.12 Å.", "At a charge of +3, DD-RSH-CAM leaves a force of 1.0 eV/Å, net of any in the perfect cell, on an atom, so that state might gain up to some tenths of an eV by relaxing.", "That near the valence-band top, and at so high a charge, (+4/+3) may not lie in the gap at all, given the error of the correction for the cell's size. The search stops at a charge of +4, though the defect has more electrons to lose. So a level may be missing where the Fermi level is low.", "The remaining notes are on the crystal's structure and ground state.", "Learned potentials relaxed some other structures of this formula and put them higher, and DFT didn't calculate them, so one may still be lower."], "on_the_method": {"known_error": "This sort of defect wasn't checked systematically, but donors' levels deeper than 0.1 eV were 0.4 eV from measured ones on average, and anion vacancies' 0.2 eV."}}, "run_times": {"this_property": ["Our DFT code, r²SCAN DFPT permittivity and Born charges with their ground state (14 atoms, 5×5×5 k-mesh, further k-points of its own for the field's response): 37 s on 16 vCPUs (AMD EPYC).", "Our DFT code, RPA@r²SCAN dielectric matrix at one q-point with its ground state (14 atoms, 1 k-point, 1,344 empty bands, 150 eV screening cutoff): 24 s on 16 vCPUs (Intel Xeon).", "Our DFT code, DD-RSH-CAM single point (14 atoms, 4×4×4 k-mesh): 30 s on 16 vCPUs (AMD EPYC).", "Our DFT code, DD-RSH-CAM's screened stand-in single point with band energies (14 atoms, 4×4×4 k-mesh, bands at 1 k-point): 38 s on 16 vCPUs (AMD EPYC).", "Our DFT code, r²SCAN single point (14 atoms, 3×3×3 k-mesh): 5 s on 4 vCPUs (AMD EPYC 9R45).", "Our DFT code, HSE06 single point with band energies (14 atoms, 4×4×4 k-mesh, bands at 1 k-point): 77 s on 16 vCPUs (Intel Xeon).", "Our DFT code, HSE06 single point (14 atoms, 4×4×4 k-mesh): 43 s on 16 vCPUs (Intel Xeon).", "Our DFT code, r²SCAN single point with band energies (14 atoms, 4×4×4 k-mesh, bands at 4 k-points): 20 s on 4 vCPUs (Intel Xeon).", "Our DFT code, r²SCAN DFPT permittivity and Born charges with their ground state (14 atoms, 3×3×3 k-mesh): 5.4 min on 4 vCPUs (Intel Xeon).", "Our DFT code, r²SCAN DFPT Γ-point phonons with their ground state (14 atoms, 3×3×3 k-mesh): 10 min on 16 vCPUs (Intel Xeon).", "pydefect, finite-size charge corrections, 30 runs: 2 to 3 s each on 4 vCPUs (Intel Xeon), summing to 65 s.", "Its runs, timed or not, include those on the perfect crystal, and the semilocal search for the defect's structures."]}}